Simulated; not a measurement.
{"formula": "C20H10F6", "space_group": "C2/c", "property": "electric field gradients and quadrupole couplings", "method": {"name": "r²SCAN+rVV10", "program": "dft", "known_error": "In our tests on 74 crystals, 83 quadrupole couplings of various elements lay typically 10% from the measured ones, and within 25% four times in five, though small ones can be far off."}, "notes": ["The gradients are for atoms at rest. Vzz is the tensor's principal value of largest size. A coupling is the size of eQVzz/h, for the isotope's tabulated quadrupole moment Q (Stone, IAEA, INDC(NDS)-0833, 2021). A site's number counts its element's sites in the structure's order.", "Our tests had no ²H. Where water or a CH₃, NH₃ or NH₄ group turns, a measured coupling is an average, and can be far smaller.", "The remaining notes are on the crystal's structure and ground state.", "In a crystal of molecules, the gap in r²SCAN+rVV10 was typically 35 to 45% narrower than by G₀W₀ in our tests."], "structure": {"cell": {"a": 15.587, "b": 11.999, "c": 8.827, "beta": 118.56}, "sites": [["C", "4e", 0, 0.1027, 0.25], ["C", "4e", 0, 0.3332, 0.25], ["C", "8f", 0.039, 0.1603, 0.1612], ["C", "8f", 0.0388, 0.2758, 0.1605], ["C", "8f", 0.1373, 0.2278, 0.7865], ["C", "8f", 0.139, 0.3449, 0.7679], ["C", "8f", 0.1721, 0.1587, 0.705], ["C", "8f", 0.1756, 0.3907, 0.6686], ["C", "8f", 0.2118, 0.2026, 0.6022], ["C", "8f", 0.214, 0.3219, 0.584], ["C", "8f", 0.2477, 0.1341, 0.5174], ["H", "8f", 0.1076, 0.1933, 0.865], ["H", "8f", 0.1098, 0.3981, 0.8315], ["H", "8f", 0.1691, 0.069, 0.7163], ["H", "8f", 0.175, 0.4803, 0.6515], ["H", "8f", 0.2458, 0.0441, 0.531], ["F", "4e", 0, -0.0082, 0.25], ["F", "4e", 0, 0.4441, 0.25], ["F", "8f", 0.0772, 0.1045, 0.0773], ["F", "8f", 0.0759, 0.3312, 0.0746]], "relaxed_in": "r²SCAN+rVV10", "starting_structure": "a measured one from the Crystallography Open Database"}, "values": {"sites": {"C1": {"Vzz_1e21_V_per_m2": 4.22, "asymmetry": 0.36}, "C2": {"Vzz_1e21_V_per_m2": 4.21, "asymmetry": 0.4}, "C3": {"Vzz_1e21_V_per_m2": 4.2, "asymmetry": 0.4}, "C4": {"Vzz_1e21_V_per_m2": 4.2, "asymmetry": 0.37}, "C5": {"Vzz_1e21_V_per_m2": 3.14, "asymmetry": 0.17}, "C6": {"Vzz_1e21_V_per_m2": 3.09, "asymmetry": 0.18}, "C7": {"Vzz_1e21_V_per_m2": 2.76, "asymmetry": 0.37}, "C8": {"Vzz_1e21_V_per_m2": 2.71, "asymmetry": 0.38}, "C9": {"Vzz_1e21_V_per_m2": 2.83, "asymmetry": 0.17}, "C10": {"Vzz_1e21_V_per_m2": 2.83, "asymmetry": 0.16}, "C11": {"Vzz_1e21_V_per_m2": 2.53, "asymmetry": 0.25}, "H1": {"Vzz_1e21_V_per_m2": 2.89, "asymmetry": 0.06, "Vzz_axis": "towards a neighbouring C", "isotope": "2H", "quadrupole_coupling_size_MHz": 0.2, "highest_NQR_line_MHz": 0.153}, "H2": {"Vzz_1e21_V_per_m2": 2.9, "asymmetry": 0.06, "Vzz_axis": "towards a neighbouring C", "isotope": "2H", "quadrupole_coupling_size_MHz": 0.2, "highest_NQR_line_MHz": 0.153}, "H3": {"Vzz_1e21_V_per_m2": 2.87, "asymmetry": 0.07, "Vzz_axis": "towards a neighbouring C", "isotope": "2H", "quadrupole_coupling_size_MHz": 0.199, "highest_NQR_line_MHz": 0.152}, "H4": {"Vzz_1e21_V_per_m2": 2.85, "asymmetry": 0.07, "Vzz_axis": "towards a neighbouring C", "isotope": "2H", "quadrupole_coupling_size_MHz": 0.197, "highest_NQR_line_MHz": 0.151}, "H5": {"Vzz_1e21_V_per_m2": 2.81, "asymmetry": 0.07, "Vzz_axis": "towards a neighbouring C", "isotope": "2H", "quadrupole_coupling_size_MHz": 0.194, "highest_NQR_line_MHz": 0.149}, "F1": {"Vzz_1e21_V_per_m2": 29.2, "asymmetry": 0.13}, "F2": {"Vzz_1e21_V_per_m2": 28.9, "asymmetry": 0.14}, "F3": {"Vzz_1e21_V_per_m2": 29.1, "asymmetry": 0.11}, "F4": {"Vzz_1e21_V_per_m2": 29.3, "asymmetry": 0.1}}}, "ground_state": {"method": "r²SCAN+rVV10", "program": "dft", "energy_above_hull_meV_per_atom": 294, "magnetic_order": "none"}, "notes_on_the_results": {"notes": ["The remaining notes are on the crystal's structure and ground state.", "Its volume ends 6% smaller than in the measured structure from which it began. The calculation leaves out thermal and zero-point expansion."]}, "run_times": {"this_property": ["r²SCAN+rVV10 single point with electric field gradients (72 atoms, 72 k-points): 42 s on 16 vCPUs (Intel Xeon)."]}}